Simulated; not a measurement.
{"formula": "CaNi2Al3", "space_group": "Cmcm", "property": "relaxed structure and formation energy", "method": {"name": "r²SCAN", "program": "dft", "known_error": "On alloys and other crystals with few anions or none in our tests, it missed measured formation enthalpies by 0.05 eV per atom and volumes by 1.5% on average. Its competing phases and elements may have used any of our builds. Put on one zero, their energies agreed within 0.13 meV per atom in nine of ten, but about one magnetic run in fifty ended in another state."}, "notes": ["A learned potential took the relaxation's first steps, and DFT finished it. No distortion of lower symmetry was looked for, except any that an order of spins or orbitals brings, so the crystal may be unstable against one.", "The hull is built from a list of measured and predicted phases of these elements, in the same method. Most of those were relaxed by a learned potential and then loosely by DFT, which in a few left the potential's cell as it was.", "In our tests the cohesive energies of 22 transition metals missed by 0.4 eV per atom on average, and a compound carries its elements' errors in proportion.", "The states at the Fermi level are averaged over about 0.1 eV.", "A label such as Al1 counts that element's sites, in the structure's order.", "The formation energy is relative to fcc Ca, ferromagnetic fcc Ni and fcc Al."], "structure": {"cell": {"a": 9.966, "b": 7.777, "c": 5.102}, "sites": [["Ca", "4c", 0, 0.1537, 0.25], ["Ni", "8e", 0.2973, 0, 0], ["Al", "4c", 0, 0.5545, 0.25], ["Al", "8g", 0.1978, 0.7761, 0.25]], "relaxed_in": "r²SCAN", "before_relaxation": {"source": "a calculated one from the Alexandria database", "space_group": "Cmcm", "cell": {"a": 9.942, "b": 7.877, "c": 5.148}, "sites": [["Ca", "4c", 0, 0.1518, 0.25], ["Ni", "8e", 0.2943, 0, 0], ["Al", "4c", 0, 0.5506, 0.25], ["Al", "8g", 0.1954, 0.7757, 0.25]]}}, "values": {"formation_energy_eV_per_atom": -0.541, "energy_above_hull_meV_per_atom": 18, "cohesive_energy_eV_per_atom": 4.24, "band_gap_eV": 0.0, "states_at_fermi_level_per_eV_per_atom": 0.43, "unenhanced_sommerfeld_coefficient_mJ_per_K2_per_mol_of_atoms": 1.01, "density_g_per_cm3": 4.0, "volume_Å3_per_atom": 16.48, "magnetic_order": "none", "dimensions_of_bonding": 3, "is_polar": false, "nearest_neighbours_Å": {"Ni–Al": 2.38, "Ca–Al": 3.12}, "neighbours": {"Ca": "11 Al at 3.12 to 3.54 Å, 4 Ni at 3.44 Å and 2 Ca at 3.50 Å", "Ni": "6 Al (2 at 2.38, 2 at 2.43 and 2 at 2.50 Å), 2 Ni at 2.55 Å and 2 Ca at 3.44 Å", "Al1": "4 Ni at 2.43 Å, 4 Al (2 at 2.62 and 2 at 2.69 Å) and 3 Ca (1 at 3.12 and 2 at 3.41 Å)", "Al2": "4 Ni (2 at 2.38 and 2 at 2.50 Å), 3 Al (1 at 2.62 and 2 at 2.78 Å) and 4 Ca (1 at 3.16, 2 at 3.27 and 1 at 3.54 Å)"}, "lowest_mixture_of_other_formulas": [{"formula": "CaNiAl2", "space_group": "Cmcm", "share_of_atoms": 0.667, "formation_energy_eV_per_atom": -0.5, "structure_is_by_analogy": true}, {"formula": "NiAl", "space_group": "Pm-3m", "share_of_atoms": 0.333, "formation_energy_eV_per_atom": -0.676, "structure_is_from": "the Materials Project"}], "energy_above_that_mixture_meV_per_atom": 18}, "notes_on_the_results": {"notes": ["Another structure of this formula, one built by analogy with a form of CaPd₂Al₃, in space group P6/mmm, lies 5 meV per atom above the crystal, which counts as a tie, and its volume is about 3% smaller.", "The relaxed crystal is itself among the listed phases, one built by analogy with a form of CaNi₂Ga₃.", "No lower state came from starting with parallel or opposed spins."]}, "run_times": {"relaxation_and_ground_state": ["The learned potential PET-OMat, first guess at the structure, which DFT may not use (12 atoms): 11 s on 4 vCPUs (AMD EPYC).", "r²SCAN single point, 7 runs (12 atoms): from 9 s (180 k-points, light settings) to 31 s (180 k-points, spin-polarised, light settings) on 4 vCPUs (AMD EPYC), summing to 2.3 min.", "r²SCAN single point, 4 runs: from 8 s (12 atoms, 480 k-points) to 14 s (24 atoms, 90 k-points, spin-polarised, light settings) on 16 vCPUs (AMD EPYC), summing to 42 s.", "r²SCAN relaxation (12 atoms, 192 k-points, 6 steps): 11 s on 16 vCPUs (AMD EPYC).", "r²SCAN single point with band energies (12 atoms, 240 k-points, bands at 222 k-points): 14 s on 16 vCPUs (AMD EPYC).", "Together these used 28 vCPU-minutes."]}}